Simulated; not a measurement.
{"formula": "KMnBr2F", "space_group": "P4/mmm", "property": "magnetic ground state among collinear orders", "method": {"name": "r²SCAN+U+rVV10 (U = 1.7 eV on Mn)", "program": "dft", "known_error": "On oxides and halides with a U in our tests, it told rightly whether a magnet has a net moment or is an antiferromagnet in 158 of 184, missed measured ordered moments by 0.3 μB on average, and gave an order to 10 of 11 that really have none. Its competing phases and elements may have used any of our builds. Put on one zero, their energies agreed within 0.13 meV per atom in nine of ten, but about one magnetic run in fifty ended in another state."}, "notes": ["The moments are spins alone, and a site's is that within a sphere whose radius is about 0.4 of its atom's shortest bond.", "In our tests on five chlorides and bromides, the gap in r²SCAN with a U was up to 1.5 eV too narrow. We have tested no fluoride, whose gap may be several eV too narrow."], "caution": "Some of these results are doubtful; see the notes after them.", "structure": {"cell": {"a": 5.455, "c": 4.046}, "sites": [["K", "1a", 0, 0, 0], ["Mn", "1d", 0.5, 0.5, 0.5], ["Br", "2e", 0, 0.5, 0.5], ["F", "1c", 0.5, 0.5, 0]], "relaxed_in": "r²SCAN+U+rVV10 (U = 1.7 eV on Mn)", "starting_structure": "a calculated one from the Alexandria database"}, "values": {"magnetic_order": "antiferromagnetic", "kind_of_order_is_decided_in_this_method": true, "net_moment_μB_per_formula_unit": 0.0, "site_moments_μB": {"Mn": [4.08, -4.08]}, "list_of_orders": [{"order": "the ground state's order (spins opposed in all of the Mn–Mn pairs at 4.05 Å and all at 5.46 Å)", "energy_meV_per_magnetic_atom": -38}, {"order": "spins opposed in none of the Mn–Mn pairs at 4.05 Å and all at 5.46 Å", "energy_meV_per_magnetic_atom": -32}, {"order": "spins opposed in all of the Mn–Mn pairs at 4.05 Å and half at 5.46 Å", "energy_meV_per_magnetic_atom": -25}, {"order": "spins opposed in none of the Mn–Mn pairs at 4.05 Å and half at 5.46 Å", "energy_meV_per_magnetic_atom": -17.6}, {"order": "parallel spins", "energy_meV_per_magnetic_atom": 0}]}, "ground_state": {"method": "r²SCAN+U+rVV10", "program": "dft", "energy_above_hull_meV_per_atom": 27}, "notes_on_the_results": {"notes": ["By their coarse meshes of k-points, the list's energies can be several meV off.", "Spins are opposed in all of the Mn–Mn pairs at 4.05 Å and in all at 5.46 Å. The spins form alternating (111) layers, 2.8 Å apart. The pairs that Br or F bridges at over 140° are Mn–F–Mn at 4.05 Å (180°), all opposed; and Mn–Br–Mn at 5.46 Å (180°), all opposed.", "This is the lowest state found from six collinear starts. The list's distances and energies, per Mn, are from rougher runs with fewer k-points, on the structure relaxed from parallel spins. With the full k-points, and relaxed only where that promised a gain, this state lies 38 meV per Mn below parallel spins. Relaxing this order promised next to no gain, so its structure is the one to which the parallel start relaxed. The list leaves out further states, from −9.3 up."]}}